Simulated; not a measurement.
{"property": "segregation of a dopant, solute or vacancy to a planar fault", "host": "Ti", "host_structure": "hcp", "fault": "I2 stacking fault on (0 0 0 1)", "guest": "Cu on a site of Ti", "series": ["Guests on sites of Ti at the I2 stacking fault on (0 0 0 1) in hcp Ti"], "definition": "A segregation energy is that of the cell with the guest at a site, less that with it at the reference, 10.5 Å from the fault's middle. A negative one means that the fault binds the guest.", "method": "r²SCAN, with plane waves and PAW, in a fixed periodic cell of 120 sites, in which the faults lie 23 Å apart and the guest 10.2 Å from its images. The learned potential PET-MAD, which knows no charge, relaxed 15 starts, with the guest or its neighbours pushed off each site. r²SCAN relaxed every atom, from each ideal site, keeping each start's symmetry. The plane waves faded out smoothly about a cutoff of 450 eV, with Gaussian smearing of 0.2 eV, and energies are taken to zero width. It was relaxed on 3×3×1 k-points, and its energy is on 6×6×2. The DFT code's search for lower electronic states ran on each final structure, on the coarser mesh, and included magnetic ones. PBEsol and RPBE repeated the main sites as single points on r²SCAN's structures, at 360 and 360 eV. The structures were scaled by 0.989 for PBEsol and 1.011 for RPBE, which brings the pure host to that functional's own volume. There is no spin–orbit coupling, and no vibration or temperature. Neighbours are listed out to 3.51 Å, or to 1.22 times the nearest one's distance if that is more.", "known_errors": "No segregation energy has been checked directly. The changes that they imply in an intrinsic fault's energy missed their check against four measured alloys of Cu and Ag, with 5 to 10% of solute: all fell, as measured, but the median error was 75% (8 mJ/m²), and the three of Cu fell too far. Wider or longer cells, or denser k-meshes, moved the energies of ten substitutional solutes in nonmagnetic elemental metals by 0.005 eV (5%) on average, and at most by 0.02. Larger cells weren't tried in compounds. A search with three times the starts and no symmetry changed one of 13 cases drawn at random, none of them an interstitial, by over 0.01 eV. That was Ni in TiN, by 0.06, which can leave its site in several directions. A metal's expansion is an estimate, corrected by the finer mesh's stress and a guessed stiffness, and can differ by 0.05 Å from its relaxed structure's.", "doubts": ["Some of these results are doubtful; see the notes after them."], "segregation_energy_on_the_site_nearest_the_fault's_middle_eV": {"r2SCAN": -0.147, "PBEsol": -0.099, "RPBE": -0.121}, "agreement": "The methods agree on the sign. They span 0.048, or 39% of their mean size.", "lowest_site_near_the_fault": {"height_ang": -3.51, "segregation_energy_eV": {"r2SCAN": -0.162, "PBEsol": -0.145, "RPBE": -0.129}}, "sites": [{"height_ang": -1.17, "segregation_energy_eV": {"r2SCAN": -0.147, "PBEsol": -0.099, "RPBE": -0.121}, "r2SCAN": {"without_the_guest": {"stacking": "cubic", "neighbours_ang": "3 Ti at 2.888, 3 Ti at 2.895, 6 Ti at 2.936"}, "neighbours_ang": "3 Ti at 2.862, 2 Ti at 2.867, 1 Ti at 2.873, 6 Ti at 2.925", "move_off_the_site_ang": 0.01, "moment_muB": -0.0, "segregation_on_the_coarser_mesh_eV": -0.122}}, {"height_ang": -3.51, "segregation_energy_eV": {"r2SCAN": -0.162, "PBEsol": -0.145, "RPBE": -0.129}, "r2SCAN": {"without_the_guest": {"stacking": "hexagonal", "neighbours_ang": "3 Ti at 2.883, 3 Ti at 2.888, 6 Ti at 2.936"}, "neighbours_ang": "3 Ti at 2.819, 3 Ti at 2.833, 6 Ti at 2.926", "move_off_the_site_ang": 0.02, "moment_muB": 0.02, "segregation_on_the_coarser_mesh_eV": -0.143}}, {"height_ang": -5.84, "segregation_energy_eV": {"r2SCAN": -0.007}, "r2SCAN": {"without_the_guest": {"stacking": "hexagonal", "neighbours_ang": "3 Ti at 2.868, 3 Ti at 2.883, 6 Ti at 2.936"}, "neighbours_ang": "6 Ti at 2.822, 6 Ti at 2.912", "move_off_the_site_ang": 0.01, "segregation_on_the_coarser_mesh_eV": -0.009}}, {"height_ang": -8.16, "segregation_energy_eV": {"r2SCAN": 0.006}, "r2SCAN": {"without_the_guest": {"stacking": "hexagonal", "neighbours_ang": "3 Ti at 2.868, 3 Ti at 2.876, 6 Ti at 2.936"}, "neighbours_ang": "3 Ti at 2.815, 3 Ti at 2.822, 6 Ti at 2.909", "move_off_the_site_ang": 0.0, "segregation_on_the_coarser_mesh_eV": 0.009}}, {"height_ang": -10.48, "role": "the reference", "stands_at_eV": 0.0, "r2SCAN": {"without_the_guest": {"stacking": "hexagonal", "neighbours_ang": "3 Ti at 2.871, 3 Ti at 2.876, 6 Ti at 2.936"}, "neighbours_ang": "6 Ti at 2.820, 6 Ti at 2.907", "move_off_the_site_ang": 0.01}}], "change_in_the_fault's_energy_for_each_percent_of_those_sites_mJ_per_m2": {"about": "It's an estimate for dilute guests spread at random, with no segregation. One part sums the energies on the 6 atomic planes of Ti nearest the fault, and is uncertain by about 0.8, from the reference alone. The other is from the fault's own stress, as each per cent changes the lattice by −0.123%, taken as alike along all axes.", "r2SCAN": -14.6, "its_parts": {"from_the_sites": -13.6, "from_the_lattice": -1.0}}, "relaxation_volume_at_the_reference_from_the_cell's_pressure_r2SCAN_ang3": -6.4, "clean_fault_r2SCAN": {"energy_mJ_per_m2": 343, "expansion_along_the_normal_ang": 0.08, "volume_for_each_site_ang3": 17.38}, "perfect_crystal_r2SCAN": {"space_group": "P6_3/mmc (194)", "unstrained_cell_to_which_the_indices_refer": {"a_ang": 2.936, "b_ang": 2.936, "c_ang": 4.639, "alpha": 90.0, "beta": 90.0, "gamma": 120.0}, "bulk_modulus_at_fixed_shape_and_sites_GPa": 117}, "structures_r2SCAN": {"about": "The atoms are those nearest the guest, in Å from it, with z along the fault's normal.", "cell_ang": [[8.808, -5.085, 0.0], [0.0, 10.17, 0.0], [-1.468, -0.848, 23.278]], "at_a_height_of_-1.17_ang": ["Cu 0.000 0.000 0.000", "Ti -1.425 -0.823 -2.341", "Ti 1.426 -0.822 -2.341", "Ti 0.001 1.646 -2.341", "Ti 0.003 -1.685 2.320", "Ti -1.457 0.845 2.320", "Ti 1.470 0.849 2.319", "Ti 1.461 -2.531 -0.027", "Ti -1.462 2.531 -0.027", "Ti -1.461 -2.535 -0.030", "Ti -2.926 0.002 -0.030", "Ti 1.464 2.534 -0.031", "Ti 2.927 0.001 -0.031", "Ti -2.970 -1.715 2.360", "Ti 0.000 -3.431 -2.378", "Ti -2.971 1.715 -2.378", "Ti 2.973 1.716 -2.377", "Ti 2.986 -1.717 2.362", "Ti 0.006 3.444 2.362", "Ti 0.001 0.000 -4.639", "Ti -1.457 -0.841 4.632", "Ti 1.470 -0.840 4.630", "Ti 0.007 1.693 4.630", "Ti -1.467 -4.200 2.318", "Ti -4.371 0.829 2.318", "Ti 1.482 -4.200 2.322", "Ti -2.896 3.383 2.322", "Ti 2.935 -3.371 -2.336", "Ti -1.451 4.227 -2.336", "Ti 4.389 -0.855 -2.336"], "at_the_reference": ["Cu 0.000 0.000 0.000", "Ti -1.440 -0.832 2.278", "Ti -1.438 -0.830 -2.279", "Ti 1.441 -0.831 2.277", "Ti 1.439 -0.831 -2.279", "Ti 0.000 1.663 2.277", "Ti 0.000 1.661 -2.279", "Ti 1.499 2.491 -0.006", "Ti 2.907 0.052 -0.006", "Ti -1.408 -2.543 -0.006", "Ti -2.906 0.053 -0.006", "Ti 1.408 -2.544 -0.006", "Ti -1.499 2.492 -0.006", "Ti 2.963 1.711 2.334", "Ti 0.000 -3.422 2.334", "Ti -2.963 1.711 2.334", "Ti 2.964 1.711 -2.338", "Ti 0.000 -3.422 -2.339", "Ti -2.964 1.711 -2.339", "Ti 0.000 0.000 4.559", "Ti 0.001 0.001 -4.573", "Ti -4.384 -0.833 2.308", "Ti -2.913 -3.380 2.308", "Ti 2.913 -3.380 2.308", "Ti -1.470 4.213 2.308", "Ti 2.914 -3.379 -2.312", "Ti 4.384 -0.833 -2.311", "Ti -1.470 4.213 -2.312", "Ti 1.470 4.213 -2.311", "Ti -4.377 -2.527 -0.005"]}, "notes_on_the_results": {"doubts": ["r²SCAN gave the host's atoms moments of up to 0.45 μB, though it isn't a magnet. It tends to overstate metals' magnetism."]}, "run_times": ["r²SCAN relaxation of the perfect crystal, in the DFT code (2 atoms): 17 s on 8 vCPUs (AMD EPYC).", "r²SCAN relaxation of a fault, with single points of it and of the perfect crystal, in the DFT code (10 atoms): 127 s on 16 vCPUs (AMD EPYC).", "a search of a guest's sites and forms on the learned potential PET-MAD (120 atoms): 44 s on 16 vCPUs (AMD EPYC).", "r²SCAN runs of the wide cell without a guest, in the DFT code, 2 runs (120 atoms): 181 to 194 s each on 16 vCPUs (AMD EPYC, Intel Xeon Platinum 8488C).", "r²SCAN relaxation and single point of a guest at one site, in the DFT code, 5 runs (120 atoms): 54 to 419 s each on one H100.", "PBEsol search for the perfect crystal's volume, in the DFT code (2 atoms): 5 s on 8 vCPUs (AMD EPYC).", "PBEsol single points on r²SCAN's structures, in the DFT code, 3 runs (120 atoms): 659 to 992 s each on 16 vCPUs (AMD EPYC 9755, Intel Xeon 6975P-C).", "RPBE search for the perfect crystal's volume, in the DFT code (2 atoms): 7 s on 8 vCPUs (AMD EPYC).", "RPBE single points on r²SCAN's structures, in the DFT code, 3 runs (120 atoms): 697 to 2,643 s each on 16 vCPUs (Intel Xeon, Intel Xeon 6975P-C)."]}